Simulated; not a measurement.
{"formula": "Ga3AlO6", "space_group": "R-3", "property": "point defect", "of": {"defect": "interstitial O"}, "method": {"name": "r²SCAN supercell at one k-point, searched from several starting structures in PBEsol, corrected for its size, and set against HSE06's band edges, with the energies of the states that are stable or nearly so from a larger supercell of 220 atoms", "program": "VASP 6.6.1, with our DFT code for the band edges and the permittivity, and pydefect 0.10.1 for the correction", "known_error": "This sort of defect wasn't checked systematically, but donors' levels deeper than 0.1 eV were 0.4 eV from measured ones on average, and anion vacancies' 0.6 eV; formation energies were 0.5 eV off for Schottky and Frenkel pairs, nearly all in halides, and a like calculation of neutral oxygen vacancies was 0.8 eV off; those tests had no larger supercell."}, "notes": ["Charges from +2 to −2 were calculated, in a supercell of 80 atoms whose images lie 9.9 Å apart. There, at one mean-value k-point, away from Γ, VASP relaxed 38 defect structures with PBEsol, and then, with r²SCAN, the best at each charge that the defect held. A relaxation stops, often at its first step in the second functional, once it is predicted to gain under 4 meV more in the first or 8 meV in the second, and that gain is counted. One that runs out of steps may have up to 50 meV left. The size correction (after Kumagai and Oba) uses a static permittivity of 11.5 to 16.3 by axis.", "O₂ is taken as no richer than at 1000 K and 1 bar, and all else is at 0 K.", "The remaining notes are on the crystal's structure and ground state.", "The gap in r²SCAN is typically 20 to 30% too narrow, by our tests."], "caution": "Some of these results are doubtful; see the notes after them.", "values": {"host_band_gap_eV": 5.28, "stable_charges": [2, 1, 0, -2], "transition_levels": [{"charges": "+2/+1", "above_valence_band_eV": 0.74, "below_conduction_band_eV": 4.54}, {"charges": "+1/0", "above_valence_band_eV": 1.4, "below_conduction_band_eV": 3.88}, {"charges": "0/-2", "above_valence_band_eV": 3.48, "below_conduction_band_eV": 1.79}], "formation_energy_with_fermi_level_at_valence_band_top_eV": {"+2": 2.23, "+1": 2.98, "0": 4.38, "-1": 8.18, "-2": 11.34}, "formation_energy_with_fermi_level_in_mid_gap_eV": 4.38, "growth_for_these_energies": {"favours_the_defect": "most", "chemical_potentials_from_elements_at_0_K_eV": {"O": -1.1}, "in_equilibrium_with": ["the phases into which the crystal would decompose, in its place", "O₂ gas at 1000 K and 1 bar"]}, "opposite_growth": {"chemical_potentials_from_elements_at_0_K_eV": {"O": -3.36}, "in_equilibrium_with": ["the phases into which the crystal would decompose, in its place", "solid Ga₂O₃ from the Materials Project", "solid GaO from our own calculations"], "adds_to_formation_energy_eV": 2.26}, "unpaired_electrons": {"+2": 2, "+1": 1, "0": 0, "-2": 0}, "capture_of_a_carrier": {"charge_before": -2, "captures": "hole", "zero_phonon_line_eV": 3.16, "relaxation_energy_eV": 1.51, "mean_phonon_energy_meV": 44, "huang_rhys_factor": null, "classical_barrier_to_nonradiative_capture_eV": 0.45, "emission_peak_if_radiative_eV": 1.65, "emission_width_at_300_K_eV": 0.73}}, "structure": {"cell": {"a": 4.929, "c": 26.675}, "sites": [["Ga", "6c", 0, 0, 0.0737], ["Ga", "6c", 0, 0, 0.1784], ["Ga", "6c", 0, 0, 0.3213], ["Al", "6c", 0, 0, 0.4258], ["O", "18f", 0.001, 0.2994, 0.3759], ["O", "18f", 0.0109, 0.6955, 0.1246]], "relaxed_in": "r²SCAN", "starting_structure": "an ordered model of a disordered alloy, made by putting other elements into a structure from the Materials Project or the Crystallography Open Database and relaxing it with the learned potential PET-OMat"}, "ground_state": {"method": "r²SCAN", "program": "our DFT code", "energy_above_hull_meV_per_atom": 21, "magnetic_order": "none"}, "notes_on_the_results": {"notes": ["Aligned by the mean electrostatic potential, HSE06's valence-band top lies 0.82 eV below r²SCAN's, and its conduction-band bottom 0.25 eV above r²SCAN's, whose gap is 4.21 eV with the supercell's settings. Unless it is said below, a deep level stays put while those edges move, so its depth changes by that edge's shift.", "With r²SCAN, VASP also relaxed the states that are stable or nearly so in a larger supercell, of 220 atoms whose images lie 13.0 Å apart, and corrected them likewise. That changed their energies by −0.05 eV at +2, −0.03 eV at +1, −0.01 eV at 0, +0.05 eV at −1 and −0.02 eV at −2. The results include those changes, while the structures, the relaxation that follows a capture and any other state's energy are the first cell's. Counting from the valence-band top, the first cell alone gave (+2/+1) at 0.72 eV; (+1/0) at 1.38 eV; (0/−2) at 3.49 eV.", "The level (0/−2) takes more than one electron at once (negative U), and there the charge −1 lies 0.32 eV higher.", "At a charge of −2, it has 4 Ga at 1.96 to 2.06 Å and 3 O at 2.24 to 2.36 Å, and one O atom has moved 1.1 Å away from it. At a charge of 0, it has 1 O at 1.50 Å, and one O atom has moved 0.8 Å away from it. At a charge of +1, with one unpaired electron and 75% of the atoms' spin on two O, it has 1 O at 1.35 Å. At a charge of +2, with two unpaired electrons and 55% of the atoms' spin on two O, it has 1 O at 1.33 Å.", "These energies put the crystal 21 meV per atom above its competing phases of other formulas, which is within the functional's error, so it is taken as level with them, which narrows the chemical potentials' range or fixes them. From its element at 0 K, whatever else that would form, it costs 1.10 eV less.", "At a charge of −2 the defect can capture a hole from the valence-band top, which frees 3.16 eV. The atoms then move, by 7.7 amu^½ Å in mass-weighted distance, and give 1.51 eV to phonons, so the emission peaks at 1.65 eV. Of that relaxation, 0.31 eV is the correction for the cell's size, mostly for the ions' polarisation beyond it. The motion and its forces are only those within the cell. By the forces that set off that motion, the phonons' mean energy is 44 meV, and so the Huang–Rhys factor is 34. That makes the band 0.61 eV wide at half its height in the cold, and 0.73 eV at 300 K. The two states' parabolas cross 0.45 eV up, which is the classical barrier to capture without light. Any error in HSE06's gap passes into these energies. This capture is at the level (−1/−2), 3.16 eV above the valence-band top and 2.12 eV below the conduction-band bottom. That isn't among the levels above, since the state at a charge of −1 misses being stable by 0.32 eV where it comes nearest. In that state, with one unpaired electron and 82% of the atoms' spin on two O, it has 3 Ga at 1.94 to 2.07 Å and 2 O at 1.96 to 2.26 Å, and one O atom has moved 0.9 Å away from it. Stiff modes rule the phonons' mean energy, and far softer ones the atoms' motion, so that Huang–Rhys factor can't be trusted. The hole is taken from its band's edge, though by this method it first traps itself in this crystal, by 0.72 eV, which would lower the zero-phonon line by as much. In our tests in GaN, this method's emission peaks were 0.15 to 0.9 eV too low.", "The level (+2/+1) lies inside r²SCAN's own valence band, and would leave the gap if it moved with that edge to HSE06's. By this method, the last hole at a charge of +2 is bound hardly more deeply, if at all, than one that traps itself in the perfect crystal, which gains 0.72 eV with its self-interaction avoided. So it may belong or pass to the host, and that charge may not be stable. Each charge's spin was chosen at a k-point that splits degenerate levels, and in PBEsol unless another came close there, so a higher one may be the true one. Only its likeliest places were calculated, so a lower one may have been missed. Only the nearest neighbours are listed, so longer bonds may be left out. HSE06 often makes so wide a gap too narrow, by a few tenths of an eV or, in the widest, by over 2 eV, so levels may lie further from one edge or both than is given, and one just inside the true gap may be missed. The edges' error also passes into the formation energies of charged states, and of those with a shallow or localised carrier."]}, "run_times": {"this_property": ["Our DFT code, r²SCAN single point (20 atoms, 50 k-points): 4 s on 4 vCPUs (AMD EPYC).", "Our DFT code, HSE06 single point with band energies (20 atoms, 32 k-points, bands at 2 k-points): 32 s on 16 vCPUs (AMD EPYC).", "Our DFT code, r²SCAN single point with band energies (20 atoms, 108 k-points, bands at 4 k-points): 10 s on 4 vCPUs (AMD EPYC).", "Our DFT code, r²SCAN DFPT Γ-point phonons, permittivity and Born charges with their ground state (20 atoms, 50 k-points, further k-points of its own for the field's response): 22 s on 16 vCPUs (AMD EPYC).", "pydefect, finite-size charge corrections, 36 runs: 2 to 3 s each on 4 vCPUs, summing to 77 s.", "Its runs, timed or not, include those on the perfect crystal, and any on an element, but not those behind its hull of competing phases."]}}